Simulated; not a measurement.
{"material": "amorphous Ta₂O₅", "defect": "Ti in place of Ta", "method": "These results are calculated by density functional theory, in the hybrid HSE06 unless a key names another functional. The film is modelled by 6 periodic cells, with no surface, which were chosen from 8 for a low energy and a wide gap. First the learned potential PET-MAD-S 1.6 quenched them from the melt at about 70 K/ps, with springs to keep hot anions from pairing. r²SCAN then aged each by keeping whichever of over 100 local disturbances lowered it, and r²SCAN+rVV10 relaxed it to zero stress. Plain r²SCAN then relaxed its atoms once more. Each site is a random Ta atom of a cell. The film only relaxes about the defect, and isn't melted or annealed with it, so an impurity that was there during growth may be bonded otherwise. Our plane-wave PAW DFT code relaxed each charge at fixed volume and spin, first in r²SCAN (500 eV) from distorted starts and from the neighbouring charges' structures, and then in HSE06 (450 eV) from the best of those, at Γ. Spin–orbit coupling and zero-point motion are left out. Charged cells have Kumagai and Oba's correction, and vertical levels that of Gake et al., both in our own code, with the film's dielectric constants from perturbation theory in r²SCAN, at Γ in one to three of its cells.", "known_error": "In our tests, mostly on vacancies, H and main-group guests in oxides and nitrides, a site's thermodynamic level in HSE06 moved by 0.05 eV in VASP at the same structures (root mean square), by 0.2 in a cell four times as large, and by 0.2 with 60% more starts, which moved a mean of six sites by 0.1. Most hardly moved, and a few by 1 eV or more. Those starts moved HSE06's vertical levels by 0.4 eV, and formation energies in both HSE06 and r²SCAN by 0.2, apart from two sites in Si₃N₄. Where we compared them, HSE06's gaps of such cells lay from about 1.5 eV under measured ones (SiO₂ and AlN) to about 1 over (Nb₂O₅), so whether a level near an edge is in a real film's gap isn't settled.", "check_against_measurements": "In HSE06, eleven vertical levels in amorphous oxides were 0.9 eV from measured absorption, photoemission and detrapping energies (root mean square), which misses our bar of 0.6, though an absorption also has the attraction that these leave out. The error in a change was 1.2 eV, against 2.1 for predicting none. HSE06's thermodynamic levels in two silicate glasses failed against redox potentials in melts: under 80% of pairs were in order, and changes were worse than predicting none. A melt compensates each charge and these cells don't, and the errors follow the defect's charge, by about 1 eV for each unit.", "definitions": "A level is the Fermi level at which two relaxed charges are equal in energy, whatever barrier lies between them. A vertical level keeps the atoms of its first charge, and has no attraction between electron and hole. Each method's edges are its own highest filled and lowest empty levels of the same cell with nothing added. They can be tail states, and they and the film's own traps can lie on the miscoordinated atoms that a fast quench leaves. U is the level at which a charge gains an electron less that at which it loses one. It is given only at sites where every carrier is on or beside the defect, and the spin on the Ti changes in both steps with no bond between anions made or broken, so its mean needn't be the difference of the mean levels. A carrier counts as spread if under about half of it lies in a sphere of 15 atoms' volume. So small a cell can't hold a shallow, hydrogen-like state. A state with no unpaired electron is spin-restricted. Each method has its own state of each charge, which is the lowest that it found, except that one with a spread carrier has to be 0.7 eV lower to count, and one with a carrier trapped elsewhere 0.5 eV. Charges that weren't tried can be lower, as the film itself can trap further carriers. A bond is any contact within 0.45 Å of the covalent radii's sum that no third atom bridges at over 80°. Formation energies have the Fermi level at the method's own valence edge, and exchange atoms with ω-Ti and bcc Ta. They leave out what the glass itself gained, where undoing the defect shows a gain. If the Ti held all the change, its formal valence would be the charge plus 5. An atom's spin or share is that in its Voronoi cell.", "charges_tried": ["0", "−1", "−2", "−3"], "site": "1 of 6", "place_angstrom": [0.11, 2.85, 9.08], "bonds_of_the_Ta_that_was_there_in_r2scan": "O at 1.91, O at 1.92, O at 1.95, O at 1.98, O at 1.98, O at 2.06 Å", "the_host_cells_atoms_by_number_of_bonds_in_r2scan": {"O": {"2": 53, "3": 22}, "Ta": {"5": 9, "6": 20, "7": 1}}, "structure_before_relaxing_made_from_the_r2scan_host": {"lattice_angstrom": [[11.413, -0.349, -0.217], [-0.349, 11.32, 0.13], [-0.217, 0.13, 11.125]], "positions_angstrom": {"O1": [8.39, 8.03, 9.64], "O2": [5.21, 3.06, 1.51], "O3": [7.69, 10.3, 8.72], "O4": [4.25, 1.83, 8.13], "O5": [6.27, 1.08, 4.28], "O6": [5.85, 6.81, 9.1], "O7": [4.13, 5.44, 6.31], "O8": [10.69, 1.02, 4.06], "O9": [8.63, 0.53, 6.04], "O10": [5.92, 9.08, 10.5], "O11": [3.2, 9.25, 10.87], "O12": [-0.06, 3.34, 7.17], "O13": [9.57, 10.36, 0.02], "O14": [6.86, 10.73, 1.04], "O15": [0.57, 10.47, 2.25], "O16": [1.5, 1.7, 1.94], "O17": [8.65, 8.27, 1.44], "O18": [6.28, 3.87, 9.94], "O19": [6.14, 5.51, 0.68], "O20": [3.11, 7.39, 8.04], "O21": [9.28, 5.94, 2.8], "O22": [1.87, -0.03, 10.65], "O23": [9.98, 3.54, 9.46], "O24": [7.25, 4.32, 3.04], "O25": [9.88, 3.52, 2.8], "O26": [8.43, 2.85, 4.96], "O27": [3.79, 1.83, 3.54], "O28": [4.26, 0.06, 5.82], "O29": [0.79, 9.4, 8.11], "O30": [2.76, 4.32, 2.14], "O31": [4.85, 0.27, 10.2], "O32": [7.99, 2.65, 7.74], "O33": [5.07, 8.6, 1.82], "O34": [8.62, 4.3, 0.26], "O35": [10.56, 4.83, 5.13], "O36": [10.38, 7.06, 7.51], "O37": [-0.1, 9.56, 10.89], "O38": [4.64, -0.11, 1.82], "O39": [7.36, 7.9, 7.12], "O40": [9.51, 7.58, 5.26], "O41": [2.03, 5.76, 4.74], "O42": [10.84, 8.05, 3.03], "O43": [1.51, 5.67, 7.2], "O44": [3.31, 2.27, -0.01], "O45": [3.38, 6.04, 10.67], "O46": [-0.06, 10.22, 5.11], "O47": [5.37, 9.81, 4.08], "O48": [7.79, 2.05, 1.37], "O49": [1.08, 4.5, 9.56], "O50": [0.58, 5.94, 2.25], "O51": [5.66, 3.14, 6.14], "O52": [4.26, 6.37, 3.05], "O53": [8.23, 5.36, 8.29], "O54": [10.3, 0.76, 1.53], "O55": [6.51, 0.71, 7.27], "O56": [1.75, 1.97, 8.68], "O57": [1.31, 8.18, 5.63], "O58": [0.87, 3.44, 4.14], "O59": [4.16, 7.89, 5.22], "O60": [0.0, 1.75, 10.65], "O61": [-0.08, 3.71, 1.16], "O62": [7.08, 7.5, 3.71], "O63": [2.76, 10.75, 8.67], "O64": [1.24, 7.51, 9.92], "O65": [10.34, 6.47, 0.13], "O66": [8.16, 1.45, 9.95], "O67": [2.15, 7.98, 2.87], "O68": [8.76, 9.84, 3.85], "O69": [7.89, 5.47, 5.55], "O70": [9.85, 9.88, 6.76], "O71": [5.2, 9.53, 7.87], "O72": [10.32, 0.97, 8.2], "O73": [2.59, 10.44, 4.03], "O74": [3.85, 4.58, 8.75], "O75": [2.52, 3.27, 6.22], "Ta76": [1.1, 9.34, 3.69], "Ta77": [3.37, 2.61, 1.91], "Ta78": [4.61, 0.02, 3.74], "Ta79": [1.64, 9.44, 9.86], "Ta80": [-0.04, 2.52, 2.77], "Ta81": [3.16, 1.22, 9.7], "Ta82": [8.88, 4.51, 4.22], "Ta83": [5.29, 7.96, 3.55], "Ta84": [5.01, 10.03, 0.52], "Ta85": [5.13, 5.49, 10.12], "Ta86": [-0.27, 8.85, 6.7], "Ta87": [9.63, 10.88, 5.09], "Ta88": [9.72, 8.22, -0.1], "Ta89": [4.08, 3.7, 7.03], "Ta90": [6.92, 3.82, 1.33], "Ta91": [2.92, 6.97, 6.23], "Ta92": [0.8, 4.33, 5.88], "Ta93": [10.36, 4.92, 1.32], "Ta94": [4.39, 11.24, 7.65], "Ta95": [8.16, 3.8, 9.28], "Ta96": [2.38, 6.06, 2.94], "Ta97": [8.63, 6.63, 6.84], "Ta98": [8.56, 0.57, 0.56], "Ta99": [8.53, 0.69, 8.09], "Ta100": [6.61, 8.67, 8.83], "Ta101": [0.32, 0.05, 0.55], "Ta102": [9.0, 7.9, 3.32], "Ta103": [2.12, 6.02, 9.21], "Ta104": [7.01, 1.89, 5.72], "Ti105": [0.11, 2.85, 9.08]}}, "gap_in_hse06_ev": 4.85, "gap_in_r2scan_ev": 3.75, "levels": [{"charges": "0/−1", "above_valence_edge_in_hse06_ev": 1.13, "below_conduction_edge_in_hse06_ev": 3.73, "above_valence_edge_in_r2scan_ev": 0.42, "notes_on_hse06": ["Here the spin changes on the atoms beside the Ti, and hardly on the Ti itself."]}, {"charges": "−1/−2", "above_valence_edge_in_hse06_ev": 4.59, "below_conduction_edge_in_hse06_ev": 0.26, "above_valence_edge_in_r2scan_ev": 3.67}, {"charges": "−2/−3", "above_valence_edge_in_hse06_ev": 4.5, "below_conduction_edge_in_hse06_ev": 0.35, "above_valence_edge_in_r2scan_ev": 3.81, "notes_on_hse06": ["Here a carrier lies mainly on the film's atoms beyond the defect's first neighbours at charge −3, in a trap that the film has anyway or that the defect made."]}, {"charges": "−1/−3", "above_valence_edge_in_hse06_ev": 4.55, "below_conduction_edge_in_hse06_ev": 0.31, "above_valence_edge_in_r2scan_ev": 3.74, "notes_on_hse06": ["Here a carrier lies mainly on the film's atoms beyond the defect's first neighbours at charge −3, in a trap that the film has anyway or that the defect made."]}], "vertical_levels": [{"from_charge": "0", "to_charge": "−1", "above_valence_edge_in_hse06_ev": 2.8, "below_conduction_edge_in_hse06_ev": 2.05}, {"from_charge": "−2", "to_charge": "−1", "above_valence_edge_in_hse06_ev": 3.68, "below_conduction_edge_in_hse06_ev": 1.18}], "states_in_hse06": [{"charge": "0", "unpaired_electrons": 1, "carriers": "on or beside the defect", "lowest_of_the_charges_tried_at_fermi_levels": "below 1.13 eV", "formation_energy_in_r2scan_ev": 2.26, "bonds_of_the_added_Ti": "O at 1.84, O at 1.87, O at 1.88, O at 1.93, O at 2.04, O at 2.07 Å", "atoms_with_most_spin": [{"atom": "O60", "spin": 0.84, "from_the_added_atom_angstrom": 2.0, "bonds": "Ta at 2.02, Ti at 2.04 Å"}], "unpaired_electrons_tried_in_either_method": [1], "starts": {"HSE06": 3, "r²SCAN": 8}, "largest_force_ev_per_angstrom": 0.014, "relaxed_positions_of_atoms_that_moved_over_0.15_angstrom": {"O54": [10.38, 0.84, 1.36], "O60": [0.19, 1.84, 10.69]}}, {"charge": "−1", "unpaired_electrons": 0, "lowest_of_the_charges_tried_at_fermi_levels": "above 1.13 eV and below 4.55 eV", "formation_energy_in_r2scan_ev": 2.68, "correction_included_in_hse06_ev": 0.14, "bonds_of_the_added_Ti": "O at 1.85, O at 1.89, O at 1.91, O at 1.95, O at 1.97, O at 2.06 Å", "unpaired_electrons_tried_in_either_method": [0], "starts": {"HSE06": 1, "r²SCAN": 8}, "largest_force_ev_per_angstrom": 0.04}, {"charge": "−2", "unpaired_electrons": 1, "carriers": "on or beside the defect", "formation_energy_in_r2scan_ev": 6.35, "correction_included_in_hse06_ev": 0.42, "bonds_of_the_added_Ti": "O at 1.93, O at 1.93, O at 2.00, O at 2.03, O at 2.08, O at 2.08 Å", "atoms_with_most_spin": [{"atom": "Ti105", "spin": 0.83}], "unpaired_electrons_tried_in_either_method": [1], "starts": {"HSE06": 2, "r²SCAN": 9}, "largest_force_ev_per_angstrom": 0.039}, {"charge": "−3", "unpaired_electrons": 0, "carriers": "some trapped elsewhere in the film", "lowest_of_the_charges_tried_at_fermi_levels": "above 4.55 eV", "formation_energy_in_r2scan_ev": 10.17, "correction_included_in_hse06_ev": 0.71, "bonds_of_the_added_Ti": "O at 1.86, O at 1.88, O at 1.91, O at 1.95, O at 2.01, O at 2.02 Å", "trapped_pairs": [{"what": "a pair of electrons", "mainly_on": [{"atom": "Ta102", "share": 0.3, "from_the_added_atom_angstrom": 7.8, "bonds": "O at 1.91, O at 2.01, O at 2.03, O at 2.05, O at 2.08, O at 2.18 Å"}, {"atom": "Ta82", "share": 0.27, "from_the_added_atom_angstrom": 5.8, "bonds": "O at 1.93, O at 2.00, O at 2.00, O at 2.01, O at 2.05, O at 2.08 Å"}]}], "other_minima": [{"uncorrected_energy_over_this_in_hse06_ev": 0.01, "unpaired_electrons": 2}], "unpaired_electrons_tried_in_either_method": [0, 2], "starts": {"HSE06": 4, "r²SCAN": 12}, "largest_force_ev_per_angstrom": 0.031, "relaxed_positions_of_atoms_that_moved_over_0.15_angstrom": {"O17": [8.82, 8.15, 1.46], "O21": [9.43, 5.88, 2.5], "O24": [7.32, 4.41, 2.94], "O26": [8.3, 3.07, 4.94], "O40": [9.56, 7.61, 5.44], "O42": [10.9, 7.93, 3.25], "O50": [0.69, 5.92, 2.02], "O65": [10.4, 6.42, -0.05], "O68": [8.77, 9.72, 3.97], "O69": [8.01, 5.53, 5.68], "Ta82": [8.97, 4.77, 4.1], "Ta93": [10.45, 4.85, 1.12], "Ta102": [9.02, 7.63, 3.44]}}]}